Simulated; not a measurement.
{"formula": "In2GaAlS4", "space_group": "I-4", "property": "electric field gradients and quadrupole couplings", "method": {"name": "r²SCAN+rVV10", "program": "dft", "known_error": "In our tests on 74 crystals, 83 quadrupole couplings of various elements lay typically 10% from the measured ones, and within 25% four times in five, though small ones can be far off."}, "notes": ["The gradients are for atoms at rest. Vzz is the tensor's principal value of largest size. A coupling is the size of eQVzz/h, for the isotope's tabulated quadrupole moment Q (Stone, IAEA, INDC(NDS)-0833, 2021). A site's number counts its element's sites in the structure's order.", "Spin–orbit coupling is left out, which can move the gradients at and beside In. In our tests it moved some heavy elements' by next to nothing, and Bi's in Bi₂Se₃ by over half.", "The remaining notes are on the crystal's structure and ground state.", "The gap in r²SCAN+rVV10 is typically 20 to 30% too narrow, by our tests."], "structure": {"cell": {"a": 6.903, "c": 8.085}, "sites": [["In", "2a", 0, 0, 0], ["In", "2c", 0, 0.5, 0.25], ["Ga", "2b", 0, 0, 0.5], ["Al", "2d", 0, 0.5, 0.75], ["S", "8g", 0.156, 0.2509, 0.6274]], "relaxed_in": "r²SCAN+rVV10", "starting_structure": "a calculated one from the Alexandria database"}, "values": {"sites": {"In1": {"Vzz_1e21_V_per_m2": 4.51, "asymmetry": 0.0, "isotope": "115In", "quadrupole_coupling_size_MHz": 84.1, "highest_NQR_line_MHz": 14.0}, "In2": {"Vzz_1e21_V_per_m2": 4.63, "asymmetry": 0.0, "isotope": "115In", "quadrupole_coupling_size_MHz": 86.4, "highest_NQR_line_MHz": 14.4}, "Ga": {"Vzz_1e21_V_per_m2": 4.79, "asymmetry": 0.0, "isotope": "69Ga", "quadrupole_coupling_size_MHz": 19.8, "highest_NQR_line_MHz": 9.9}, "Al": {"Vzz_1e21_V_per_m2": 2.07, "asymmetry": 0.0, "Vzz_axis": "along c", "isotope": "27Al", "quadrupole_coupling_size_MHz": 7.33, "highest_NQR_line_MHz": 2.2}, "S": {"Vzz_1e21_V_per_m2": 7.69, "asymmetry": 0.53, "isotope": "33S", "quadrupole_coupling_size_MHz": 12.9, "highest_NQR_line_MHz": 6.75}}}, "ground_state": {"method": "r²SCAN+rVV10", "program": "dft", "energy_above_hull_meV_per_atom": 147, "magnetic_order": "none"}, "notes_on_the_results": {"notes": ["By Löwdin's projections, Al's p orbital along the axis of Vzz holds 0.52 electrons, and the two across it 0.56 each on average. These counts move charge from anions to cations, so they compare only between sites with like neighbours, and to about 0.03 electron. In our tests an imbalance of under 0.2 electron followed the gradient poorly."]}, "run_times": {"this_property": ["r²SCAN+rVV10 single point with electric field gradients (8 atoms, 192 k-points): 13 s on 4 vCPUs (AMD EPYC).", "r²SCAN+rVV10 single point (8 atoms, 192 k-points): 16 s on 4 vCPUs (AMD EPYC).", "Together these used 1.9 vCPU-minutes."]}}